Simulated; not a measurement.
{"material": "amorphous Mg₅₅Si₃₇Ta₈ oxynitride with 8% N", "family": "silicate, aluminate and oxynitride glasses", "design": {"Al": 0, "Mg": 55, "Sr": 0, "La": 0, "Y": 0, "Sc": 0, "Ta": 8, "Ti": 0, "nitrogen": 8}, "nominal_atomic_percent": {"Mg": 22.61, "Si": 15.21, "Ta": 3.29, "O": 54.18, "N": 4.71}, "method": "A learned potential (a NEP fitted to r²SCAN) cooled 16 melts of about 400 atoms from 3806 K at 7 K/ps in LAMMPS. Anions were kept from pairing in the melts, and any percentage of N in the name is of the anions. The densities and neighbours are the potential's, at 300 K, over the 16 that stayed amorphous. The mean coordination counts the anions around a cation, which lie within 2.7 Å of Mg, 2.1 Å of Si and 2.6 Å of Ta, or 0.1 Å more for nitrogen. The neighbours are counted in the same way. The rest are means over small cells, which the potential quenched faster. r²SCAN in the DFT code relaxed the atoms without spin, in a cell whose volume the potential had set, and HSE06 was run on the result. A gap lies between a cell's highest filled and lowest empty levels at Γ, so tail and defect states count. The formation energy is from the elements' crystals and O₂ and N₂ molecules, with no correction. The quench is many orders of magnitude faster than any real melt's, and the glass has no hydrogen or pores, so a deposited film may be denser or lighter. This composition may crystallise, unmix or lose nitrogen when it is really melted.", "check_against_measurements": {"summary": "This method's density was compared with 56 measurements on bulk silicate, aluminate and oxynitride glasses, of which 23 were new after the potential's last refit. It was 4% low on average and 11% low at worst, in the only glass with Ta, and a change between two glasses was off by 3.7% (root mean square). Only one glass had Ti, and every one with nitrogen also had Mg, Sr, Sc, Y or La. The number density is the same quantity over the known mean mass, so it has the same errors. No deposited film was compared, and nor was any gap, formation energy or coordination number.", "properties": {"density": {"bar": "met", "least_change_taken_as_resolved": "8%"}, "number density": {"bar": "met", "least_change_taken_as_resolved": "8%"}}}, "density_g_per_cm3": {"mean": 3.375, "standard_error": 0.01}, "atoms_per_nm3": {"mean": 81.2, "standard_error": 0.269}, "mean_coordination": {"mean": 4.599, "standard_error": 0.015}, "formation_energy_ev_per_atom": {"mean": -2.767, "standard_error": 0.007}, "r2scan_gap_ev": {"mean": 3.855, "standard_error": 0.084}, "hse06_gap_ev": {"mean": 4.848, "standard_error": 0.102}, "each_glass_density_g_per_cm3": [3.329, 3.372, 3.367, 3.315, 3.327, 3.378, 3.362, 3.455, 3.39, 3.332, 3.437, 3.377, 3.425, 3.396, 3.354, 3.393], "neighbours": {"Mg": {"O": {"number": 4.602, "distance_angstrom": 2.089}, "N": {"number": 0.275, "distance_angstrom": 2.207}}, "Si": {"O": {"number": 3.502, "distance_angstrom": 1.641}, "N": {"number": 0.5, "distance_angstrom": 1.711}}, "Ta": {"O": {"number": 4.571, "distance_angstrom": 2.01}, "N": {"number": 0.876, "distance_angstrom": 2.0}}}, "small_cells": {"asked": 6, "relaxed": 6, "with_hse06": 6, "whose_relaxation_ended_early": 0, "with_crystalline_order": 0}, "run_times": ["a learned potential's quench at 7 K/ps in LAMMPS, 4 melts to a run, 4 runs (399 to 401 atoms): 4,792 to 4,815 s each on 4 vCPUs (AMD EPYC).", "a learned potential's quench of 6 small cells in LAMMPS (80 atoms): 246 s on 4 vCPUs (AMD EPYC).", "r²SCAN relaxation, 6 runs (78 to 81 atoms): 21 to 76 s each on 16 vCPUs (AMD EPYC).", "r²SCAN single point, 6 runs (78 to 81 atoms): 5 to 8 s each on 16 vCPUs (AMD EPYC).", "HSE06 single point, 6 runs (78 to 81 atoms): 26 to 54 s each on 16 vCPUs (AMD EPYC)."]}